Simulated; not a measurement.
{"material": "amorphous Al₇₄Sr₂₆ oxide", "family": "amorphous high-κ oxides", "design": {"base": "Al", "second": "Sr", "second_percent": 26, "third": null, "third_percent": 0, "fourth": null, "fourth_percent": 0, "nitrogen": 0}, "nominal_atomic_percent": {"Al": 31.22, "O": 57.81, "Sr": 10.97}, "method": "The learned potential PET-MAD-S 1.6 cooled 6 melts of about 100 atoms (starting temperature 3400 to 4000 K) at 75 to 89 K/ps, with its pressure corrected to DFT's, to 45% of their starting temperature, and then to 300 K in a few ps. r²SCAN+rVV10 then relaxed each glass's atoms and volume at 0 K. Springs kept the hot anions from pairing. So fast a quench leaves more disorder than a real glass has, and the composition may really crystallise or unmix. VASP then calculated the cells in r²SCAN+rVV10 at one k-point, without spin. A cell counts as relaxed if no force is over 0.15 eV/Å. A learned potential proposes how the ions follow a strain or a field, and directions in which it slides are pinned. That can leave one cell's modulus a fifth too high. The moduli are Voigt's averages, an upper bound. Neighbours are counted within 1.32 times the cation's usual distance to its three nearest anions, and their means are over the cations. The mean bond length averages each kind of bond's median. The formation energy is from the elements' crystals and molecules, whose runs had their own cutoff and k-meshes, with no correction. The electrons' responses are plain r²SCAN's. The spectrum is of independent electrons on a finer mesh, with the empty bands raised by HSE06's shift. Tauc's line is fitted where α is 30,000 to 200,000 per cm, and no gap is given where it ends well below the cells' lowest transitions. The index is at 633 nm, from ε∞ in a finite field, with that spectrum's dispersion.", "check_against_measurements": {"summary": "Against measurements on dense films and bulk glasses of oxides and oxynitrides, this method's mean error, and its root-mean-square error in a change, were: density 1% low and 5% (45 cases); Young's modulus 18% low and 21% (29 cases); index 1% high and 3% (34 cases); dielectric constant κ 3% low and 37% (76 cases); Tauc gap 13% low and 23% (31 cases, and 1 with no value). Over amorphous materials of all sorts, they were 1% high and 2% for 50 bond lengths, and 1% high and 13% for 53 coordination numbers. No formation energy or thermal conductivity was compared.", "properties": {"density": {"bar": "met", "least_change_taken_as_resolved": "12%"}, "Young's modulus": {"bar": "missed, with an error in a change of 21% (23% among films), against a bar of 11% and 64% for predicting no change", "least_change_taken_as_resolved": "26%"}, "refractive index": {"bar": "missed, with an error in a change of 4.1% among films, against a bar of 3.5% and 19% for predicting no change", "least_change_taken_as_resolved": "7%"}, "dielectric constant κ": {"bar": "missed, with an error in a change of 37% (45% among films), against a bar of 15% and 90% for predicting no change", "least_change_taken_as_resolved": "57%"}, "Tauc gap": {"bar": "missed, with an error in a change of 23%, against a bar of 9% and 39% for predicting no change", "least_change_taken_as_resolved": "26%"}, "mean bond length": {"bar": "missed, with an error in a change of 2.7% among films, against a bar of 2% and 22% for predicting no change", "least_change_taken_as_resolved": "4%"}, "mean coordination number": {"bar": "missed, with an error in a change of 13% (15% among films), against a bar of 10% and 69% for predicting no change", "least_change_taken_as_resolved": "17%"}}}, "density_g_per_cm3": {"mean": 3.443, "standard_error": 0.04, "cells": 6}, "youngs_modulus_gpa": {"mean": 98.126, "standard_error": 3.905, "cells": 6}, "refractive_index": {"mean": 1.669, "standard_error": 0.009, "cells": 4}, "static_dielectric_constant": {"mean": 9.641, "standard_error": 0.49, "cells": 4}, "tauc_gap_ev": {"mean": 5.403, "standard_error": 0.043, "cells": 4}, "mean_coordination": {"mean": 4.929, "standard_error": 0.06, "cells": 6}, "mean_bond_length_angstrom": {"mean": 2.084, "standard_error": 0.011, "cells": 6}, "formation_energy_ev_per_atom": {"mean": -3.258, "standard_error": 0.009, "cells": 6}, "reuss_lower_bound_on_youngs_modulus_gpa": 84.97, "neighbours": {"Al": {"O": {"number": 4.181, "median_distance_angstrom": 1.772}}, "O": {"Al": {"number": 2.259, "median_distance_angstrom": 1.772}, "Sr": {"number": 1.339, "median_distance_angstrom": 2.61}}, "Sr": {"O": {"number": 7.061, "median_distance_angstrom": 2.61}}}, "spectrum": {"note": "Near and below the gap it includes the defect states that so fast a quench leaves.", "photon_energy_ev": [4.4, 4.9, 5.4, 5.9, 6.4, 6.9, 7.4, 7.9, 8.4], "epsilon_2": [0.0, 0.006, 0.024, 0.087, 0.228, 0.435, 0.702, 0.985, 1.348]}, "notes_on_the_results": {"remarks": ["HSE06's highest filled and lowest empty levels at Γ, which may be a defect's, lie 5.30, 4.88, 4.97, 4.97 eV apart in the cells. It puts the six levels on each side of the gap 1.11 eV further apart, on average, than r²SCAN does.", "Tauc's line is fitted to the cells' mean r²SCAN spectrum of independent electrons, raised by that much, where α is 30,000 to 200,000 cm⁻¹. α first reaches 10,000 cm⁻¹ at 5.80 eV and 100,000 cm⁻¹ at 7.20 eV.", "The cells' own indices are 1.646, 1.689, 1.677, 1.663, and those cells' mean density is 3.430 g/cm³."]}, "run_times": ["melt and quench on the learned potential PET-MAD-S 1.6 (with VASP's single points, to correct its pressure), 6 runs (97 to 102 atoms): 4,958 to 7,842 s each on 4 vCPUs (AMD EPYC, Intel Xeon).", "r²SCAN+rVV10 relaxation in VASP, 6 runs (97 to 102 atoms): 307 to 474 s each on 16 vCPUs (AMD EPYC).", "r²SCAN response to a field in VASP, 4 runs (97 to 102 atoms): 677 to 1,333 s each on 16 vCPUs (AMD EPYC, Intel Xeon).", "r²SCAN+rVV10 force constants in VASP, 4 runs (97 to 102 atoms): 432 to 881 s each on 16 vCPUs (AMD EPYC, Intel Xeon).", "r²SCAN+rVV10 elastic constants in VASP, 6 runs (97 to 102 atoms): 624 to 979 s each on 16 vCPUs (AMD EPYC, Intel Xeon).", "HSE06 levels in VASP, 4 runs (97 to 102 atoms): 143 to 194 s each on 16 vCPUs (AMD EPYC).", "r²SCAN optical spectrum in VASP, 4 runs (97 to 102 atoms): 350 to 749 s each on 16 vCPUs (AMD EPYC, Intel Xeon)."]}